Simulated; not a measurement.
{"formula": "Cs5KH6", "space_group": "C2/m", "property": "effective masses", "method": {"name": "r²SCAN+rVV10 without spin–orbit coupling or phonons, as the bare bands' conductivity masses, averaged over each edge's carriers at 300 K", "program": "The DFT code and BoltzTraP2 26.3.1", "known_error": "In our tests against HSE06 with spin–orbit coupling, r²SCAN's mean masses were 8% off for the electrons of 12 semiconductors and 13% off for the holes of nine, which were mostly too light."}, "notes": ["A carrier's mass is the harmonic mean over directions.", "The distance to the next band is the least at one k-point, among the states within 0.1 eV of the edge.", "Coordinates of k are in the reciprocal axes of the conventional cell.", "The remaining notes are on the crystal's structure and ground state.", "The gap in r²SCAN+rVV10 is typically 20 to 30% too narrow, by our tests."], "structure": {"cell": {"a": 7.583, "b": 13.111, "c": 7.56, "beta": 109.52}, "sites": [["Cs", "2a", 0, 0, 0], ["Cs", "4g", 0, 0.331, 0], ["Cs", "4h", 0, 0.1665, 0.5], ["K", "2d", 0, 0.5, 0.5], ["H", "4i", 0.2675, 0, 0.7411], ["H", "8j", 0.2362, 0.3434, 0.739]], "relaxed_in": "r²SCAN+rVV10", "starting_structure": "a calculated one from the Alexandria database"}, "values": {"electron_mass_mₑ": 0.51, "electron_masses_by_direction_mₑ": {"at 8° from the normal to the ab plane": 0.46, "at 8° from a": 0.52, "along b": 0.55}, "electron_density_of_states_mass_mₑ": 0.72, "effective_density_of_conduction_states_at_300_K_per_cm3": 1.5e+19, "conduction_bottom_at": "Γ", "distance_to_the_next_conduction_band_eV": 0.74, "hole_mass_mₑ": 0.89, "hole_masses_by_direction_mₑ": {"at 8° from a": 0.85, "at 8° from the normal to the ab plane": 0.91, "along b": 0.92}, "hole_density_of_states_mass_mₑ": 1.9, "effective_density_of_valence_states_at_300_K_per_cm3": 6.5e+19, "valence_top_at": "zone-boundary point k = (0, 1, 0)", "distance_to_the_next_valence_band_eV": 0.2}, "ground_state": {"method": "r²SCAN+rVV10", "program": "dft", "energy_above_hull_meV_per_atom": 15, "magnetic_order": "none"}, "notes_on_the_results": {"notes": ["The valence band comes within 0.02 eV of its top at Γ too."]}, "run_times": {"this_property": ["r²SCAN+rVV10 single point with band energies, 6 runs (12 atoms, 3×3×3 k-mesh): from 5 s (bands at 55 k-points) to 19 s (bands at 275 k-points) on 16 vCPUs (Intel Xeon), summing to 61 s.", "BoltzTraP2, band interpolation and Boltzmann transport (12 atoms, 4 bands, 600 irreducible k-points): 17 s on 4 vCPUs (AMD EPYC).", "Together these used 17 vCPU-minutes."]}}